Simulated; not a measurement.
{"formula": "CsAuTl", "space_group": "P2_1/c", "property": "electric field gradients and quadrupole couplings", "method": {"name": "r²SCAN", "program": "dft", "known_error": "These runs use's own PAW data, which differ from the ground state's."}, "notes": ["The gradients are for atoms at rest. Vzz is the tensor's principal value of largest size. A coupling is the size of eQVzz/h, for the isotope's tabulated quadrupole moment Q (Stone, IAEA, INDC(NDS)-0833, 2021).", "Spin–orbit coupling is left out, which can move the gradients at and beside Au and Tl. In our tests it moved some heavy elements' by next to nothing, and Bi's in Bi₂Se₃ by over half.", "We haven't compared a gradient at Tl with measurement, so the known error doesn't cover it."], "caution": "Some of these results are doubtful; see the notes after them.", "structure": {"cell": {"a": 6.859, "b": 7.756, "c": 9.334, "beta": 114.59}, "sites": [["Cs", "4e", 0.1914, 0.1105, 0.3956], ["Au", "4e", 0.3994, 0.6501, 0.2829], ["Tl", "4e", 0.2781, 0.597, 0.5433]], "relaxed_in": "r²SCAN", "starting_structure": "a calculated one from the Alexandria database"}, "values": {"sites": {"Cs": {"Vzz_1e21_V_per_m2": 2.62, "asymmetry": 0.35, "isotope": "133Cs", "quadrupole_coupling_size_MHz": 0.218, "highest_NQR_line_MHz": 0.046}, "Au": {"Vzz_1e21_V_per_m2": -17.2, "asymmetry": 0.86, "Vzz_axis": "towards a neighbouring Tl", "isotope": "197Au", "quadrupole_coupling_size_MHz": 228, "highest_NQR_line_MHz": 127}, "Tl": {"Vzz_1e21_V_per_m2": -16.6, "asymmetry": 0.85}}}, "ground_state": {"method": "r²SCAN", "program": "dft", "energy_above_hull_meV_per_atom": 42, "magnetic_order": "none"}, "notes_on_the_results": {"notes": ["By Löwdin's projections in the DFT code, Au's d orbitals hold 9.73 electrons, and dxy + dx²−y² − (dxz + dyz)/2 − dz² is +0.06, with z along the axis of Vzz. These counts move charge from anions to cations, so they compare only between sites with like neighbours, and to about 0.03 electron. A positive imbalance makes Vzz more positive, but uneven p orbitals, which aren't counted, often outweigh it.", "The gradient at Au is less sure than the known error says. Those of linear gold(I) were 11 to 38% too small, and those of square-planar gold(III) up to 1.9 mm/s off, most of all where the measured one is near zero.", "At Cs and Tl, a coarser mesh of k-points may change the gradient by up to a quarter, or by 0.04 × 10²¹ V/m² where it is small.", "Where the asymmetry is near 1, Vzz's sign and axis say little."]}, "run_times": {"this_property": ["r²SCAN single point with electric field gradients (12 atoms, 384 k-points): 2.8 min on 4 vCPUs (Intel Xeon).", "r²SCAN single point with electric field gradients on a coarser k-mesh as a check (12 atoms, 192 k-points): 55 s on 4 vCPUs (Intel Xeon).", "r²SCAN single point (12 atoms, 192 k-points): 13 s on 16 vCPUs (AMD EPYC).", "Together these used 18 vCPU-minutes."]}}